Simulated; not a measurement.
{"formula": "C32H26N2O12", "space_group": "P-1", "property": "relaxed structure and formation energy", "method": {"name": "r²SCAN+rVV10", "program": "dft", "known_error": "On molecular and organic crystals with hydrogen in our tests, none with a Hubbard U, it put 14 formation energies 0.1 eV per atom below their measured enthalpies, and made volumes 5% too small, on average. Its competing phases and elements may have used any of our builds. Put on one zero, their energies agreed within 0.13 meV per atom in nine of ten, but about one magnetic run in fifty ended in another state."}, "notes": ["The hull is built from a list of measured and predicted phases of these elements, in the same method. Most of those were relaxed by a learned potential and then loosely by DFT, which in a few left the potential's cell as it was.", "The formation energy leaves out zero-point energy, which matters with so much hydrogen, and in our tests those of compounds rich in N–H bonds lay 0.06 to 0.19 eV per atom below their measured enthalpies.", "The cohesive energy is relative to free atoms, and not to free molecules.", "An organic compound can lie far above the hull and still keep, since its bonds change only over high barriers.", "The groups are judged by their atoms' distances, and leave out bonds to metals.", "A label such as C1 counts that element's sites, in the structure's order.", "The formation energy is relative to graphite, H₂ molecules, O₂ molecules and N₂ molecules.", "Our list of phases has no other structure of this formula, so none was compared."], "caution": "Some of these results are doubtful; see the notes after them.", "structure": {"cell": {"a": 6.823, "b": 9.831, "c": 10.048, "alpha": 83.33, "beta": 81.92, "gamma": 77.41}, "sites": [["C", "2i", 0.0282, 0.194, 0.2334], ["C", "2i", 0.0319, 0.0184, 0.4315], ["C", "2i", 0.0441, 0.8463, 0.6267], ["C", "2i", 0.0499, 0.3382, 0.782], ["C", "2i", 0.1044, 0.2048, 0.845], ["C", "2i", 0.1235, 0.3698, 0.6484], ["C", "2i", 0.1687, 0.9186, 0.3561], ["C", "2i", 0.1792, 0.75, 0.5508], ["C", "2i", 0.2337, 0.9569, 0.2144], ["C", "2i", 0.2328, 0.0977, 0.7744], ["C", "2i", 0.2403, 0.7858, 0.4151], ["C", "2i", 0.2505, 0.2638, 0.5771], ["C", "2i", 0.3028, 0.1291, 0.6389], ["C", "2i", 0.3305, 0.2897, 0.4338], ["C", "2i", 0.4245, 0.4356, 0.9071], ["C", "2i", 0.4834, 0.3612, 0.04], ["H", "2i", 0.0506, 0.5809, 0.1621], ["H", "2i", 0.0475, 0.1822, 0.9496], ["H", "2i", 0.0794, 0.4736, 0.5991], ["H", "2i", 0.2363, 0.6466, 0.5975], ["H", "2i", 0.2842, 0.9519, 0.9347], ["H", "2i", 0.2647, 0.4877, 0.9171], ["H", "2i", 0.3435, 0.71, 0.3553], ["H", "2i", 0.3955, 0.8982, 0.7827], ["H", "2i", 0.3757, 0.4314, 0.2937], ["H", "2i", 0.4005, 0.0476, 0.5825], ["H", "2i", 0.3877, 0.2865, 0.0783], ["H", "2i", 0.3573, 0.6925, 0.9713], ["H", "2i", 0.4528, 0.3619, 0.8304], ["O", "2i", 0.0145, 0.6918, 0.8256], ["O", "2i", 0.1644, 0.0924, 0.1637], ["O", "2i", 0.3221, 0.4236, 0.3922], ["O", "2i", 0.3443, 0.8804, 0.1375], ["O", "2i", 0.3985, 0.1958, 0.3593], ["O", "2i", 0.4547, 0.4613, 0.1378], ["N", "2i", 0.2805, 0.963, 0.8334]], "relaxed_in": "r²SCAN+rVV10", "before_relaxation": {"source": "a measured one from the Crystallography Open Database", "space_group": "P-1", "cell": {"a": 7.006, "b": 9.99, "c": 10.19, "alpha": 83.08, "beta": 81.6, "gamma": 76.87}, "sites": [["C", "2i", 0.0239, 0.1934, 0.2363], ["C", "2i", 0.0313, 0.0187, 0.4324], ["C", "2i", 0.0463, 0.8476, 0.6249], ["C", "2i", 0.0605, 0.3394, 0.7779], ["C", "2i", 0.1109, 0.2087, 0.8404], ["C", "2i", 0.1321, 0.3693, 0.6451], ["C", "2i", 0.1659, 0.9203, 0.3574], ["C", "2i", 0.1769, 0.7544, 0.5488], ["C", "2i", 0.2292, 0.9578, 0.2162], ["C", "2i", 0.2341, 0.102, 0.7704], ["C", "2i", 0.2368, 0.7905, 0.4152], ["C", "2i", 0.2528, 0.2635, 0.5747], ["C", "2i", 0.3024, 0.1309, 0.637], ["C", "2i", 0.3297, 0.2874, 0.4321], ["C", "2i", 0.4295, 0.4393, 0.9052], ["C", "2i", 0.4733, 0.3657, 0.0385], ["H", "2i", 0.0244, 0.5896, 0.1741], ["H", "2i", 0.0622, 0.1905, 0.9313], ["H", "2i", 0.0992, 0.4603, 0.6032], ["H", "2i", 0.2271, 0.6642, 0.5877], ["H", "2i", 0.2365, 0.9496, 0.9153], ["H", "2i", 0.2898, 0.4894, 0.9111], ["H", "2i", 0.3273, 0.7248, 0.3639], ["H", "2i", 0.352, 0.9008, 0.7848], ["H", "2i", 0.3664, 0.4275, 0.3104], ["H", "2i", 0.3836, 0.0593, 0.5881], ["H", "2i", 0.3853, 0.3, 0.0671], ["H", "2i", 0.3884, 0.6873, 0.9682], ["H", "2i", 0.4511, 0.3714, 0.8384], ["O", "2i", 0.0209, 0.6956, 0.822], ["O", "2i", 0.1591, 0.0927, 0.1659], ["O", "2i", 0.3192, 0.4199, 0.391], ["O", "2i", 0.3354, 0.8835, 0.1401], ["O", "2i", 0.3943, 0.1956, 0.3592], ["O", "2i", 0.4432, 0.4649, 0.1352], ["N", "2i", 0.2798, 0.9676, 0.8309]]}}, "values": {"formation_energy_eV_per_atom": -0.35, "energy_above_hull_meV_per_atom": 208, "cohesive_energy_eV_per_atom": 5.23, "band_gap_eV": 1.05, "gap_is_direct": true, "least_direct_gap_eV": 1.05, "density_g_per_cm3": 1.61, "volume_Å3_per_atom": 9.01, "magnetic_order": "none", "covalent_groups_of_non_metals_per_formula_unit": {"C14H4O6": 1, "C7H7NO2": 2, "C4H8O2": 1}, "dimensions_of_bonding": 0, "is_polar": false, "nearest_neighbours_Å": {"H–N": 1.01, "H–O": 1.01, "C–H": 1.08, "C–O": 1.2, "C–C": 1.38, "C–N": 1.38}, "neighbours": {"C1 and C9": "2 O (1 at 1.20 to 1.21 and 1 at 1.38 to 1.39 Å) and 1 C at 1.46 Å", "C2, C3, C7 and C12": "3 C at 1.38 to 1.48 Å", "C4, C5, C6, C8, C11 and C13": "1 H at 1.08 Å and 2 C at 1.38 to 1.41 Å (C–C–C 119 to 121°)", "C10": "1 N at 1.38 Å and 2 C at 1.40 and 1.41 Å", "C14": "2 O at 1.23 and 1.33 Å (123° apart) and 1 C at 1.48 Å", "C15 and C16": "2 H at 1.09 to 1.10 Å (110° apart), 1 O at 1.43 to 1.44 Å and 1 C at 1.51 Å (O–C–C 109 to 110°)", "H1, H2, H3, H4, H6, H7, H10, H11, H12 and H13": "1 C at 1.08 to 1.10 Å", "H5 and H8": "1 N at 1.01 Å, facing 1 O at 2.01 to 2.14 Å (N–H···O 165 to 166°)", "H9": "1 O at 1.01 Å, facing 1 O at 1.60 Å (O–H···O 174°)", "O1, O4 and O5": "1 C at 1.20 to 1.23 Å", "O2 and O6": "2 C at 1.38 to 1.44 Å (110 to 126° apart)", "O3": "1 H at 1.01 Å and 1 C at 1.33 Å", "N": "2 H at 1.01 Å (114° apart) and 1 C at 1.38 Å"}, "lowest_mixture_of_other_formulas": [{"formula": "C", "share_of_atoms": 0.431}, {"formula": "H2O", "space_group": "R-3", "share_of_atoms": 0.333, "formation_energy_eV_per_atom": -1.067, "structure_is_from": "the Materials Project"}, {"formula": "(NH4)2CO3·H2O", "space_group": "Pnma", "share_of_atoms": 0.236, "formation_energy_eV_per_atom": -0.855, "structure_is_from": "OQMD"}], "energy_above_that_mixture_meV_per_atom": 208}, "measured": ["Measured at 100 K: a = 7.006 Å, b = 9.990 Å, c = 10.190 Å, α = 83.08°, β = 81.60° and γ = 76.87° (Cheney et al., Crystal Growth & Design, 2007; COD 4504265). The relaxed volume is 5.2% smaller. In the measured cell, the relaxed fractional coordinates put every atom but H within 0.09 Å of its measured place, and every H within 0.42 Å. A measured place of H is often rough, above all where it was found with X-rays, which hardly see H and put it too near the atom that it is bonded to."], "notes_on_the_results": {"notes": ["DFT reaches this structure both by itself and after a learned potential has taken the relaxation's first steps. No distortion of lower symmetry was looked for, except any that an order of spins or orbitals brings, so the crystal may be unstable against one.", "Its volume ends 5% smaller than in the measured structure from which it began. The calculation leaves out thermal and zero-point expansion.", "The strongest bonds, judged by their lengths, form separate C₁₄H₄O₆, C₇H₇O₂N and C₄H₈O₂ groups, and the shortest contact between those is H–O at 1.60 Å. Between atoms other than H it is O–O at 2.60 Å.", "No moments survive from a start with parallel spins.", "The band gap is direct, at the zone-boundary point k = (0, 0, 0.5). Here k is in the reciprocal axes of the conventional cell.", "In our tests on crystals of molecules, so narrow a gap in r²SCAN+rVV10 was typically 25 to 40% narrower than HSE06's, which may itself be too narrow."]}, "run_times": {"relaxation_and_ground_state": ["The learned potential PET-MAD, first guess at the structure, which DFT may not use (72 atoms): 77 s on 4 vCPUs (AMD EPYC).", "r²SCAN+rVV10 single point, 2 runs (72 atoms, 18 k-points, spin-polarised): 14 to 15 s each on 16 vCPUs (AMD EPYC).", "r²SCAN+rVV10 relaxation, 4 runs (72 atoms): from 15 s (40 k-points, 2 steps) to 93 s (32 k-points, 14 steps) on 16 vCPUs, summing to 2.9 min.", "r²SCAN+rVV10 single point with band energies, 2 runs (72 atoms, 18 k-points): 16 s (bands at 80 k-points) and 24 s (bands at 15 k-points) on 16 vCPUs.", "Together these used 70 vCPU-minutes."]}}